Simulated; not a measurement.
{"material": "PtAl₂ on InAs(001)", "family": "metallic compounds on III–V and II–VI semiconductors", "design": {"semiconductor": "InAs", "face": "(001)", "contact": "PtAl2"}, "name": "PtAl₂ on InAs(001)", "semiconductor": "InAs", "semiconductor_face": "(001)", "contact": "PtAl2", "contact_structure": "relaxed from COD 9009032", "contact_space_group": "Fm-3m", "spin": "none, so any magnetic order is left out", "terminating_element": null, "segregated_element": null, "method": "Periodic cells of alternating semiconductor and contact, each with two interfaces and its own orientation of the contact, which takes the strain. The learned potential PET-MAD chose each cell's endings and arrangement. Our DFT code then relaxed all but the semiconductor's middle in r²SCAN (PAW, 480 eV). A barrier joins r²SCAN's Fermi level to the bulk's HSE06 band edges through the electrostatic potential in that middle, with spin–orbit coupling in the valence edge. It and the interface energy are means of the cell's two interfaces. The interface energy is against the bulk semiconductor and the strained contact, whose strain energy is the learned potential's, at the chemical potentials given, which are in the middle of any range that is left free, and against the pure element for any added atoms. That with no reservoir has each cell at the potentials that favour it least, of those that the two crystals allow. A relaxation has settled once its forces are under 0.12 eV/Å and the next step promises under 0.03 eV, or once they are under 0.35 eV/Å and two steps have gained under 0.03 eV.", "check_against_measurements": {"summary": "This method failed its comparison with measurements on such contacts. Against 47 published barriers of cleanly laid contacts on III–V crystals, nearly all pure metals and two on an antimony-covered face, it was 0.30 eV off (root mean square), and 0.19 eV too low on average. The difference between two contacts on one crystal was 0.22 eV off, which is worse than the 0.17 eV of predicting none, though the difference between two semiconductors under one metal did beat that. These compounds, the ordered alloys and interface energies are unchecked. So these values are this method's, and aren't known to be a real contact's.", "properties": {}}, "notes": ["arsenic's chemical potential is against its layers as r²SCAN relaxed them, which lie much further apart than in grey arsenic", "every interface is clean and at 0 K; the search lets the outer 3 to 4 Å of each crystal mix, which for a reactive metal can take up most or all of the contact, as that may be only 11 Å thick", "the search is short and can miss the lowest arrangement, and the barriers have no image lowering or band bending", "the k-mesh is shifted to leave out the zone's centre, so states at a band's very edge aren't sampled; a negative barrier means that the Fermi level lies in the band, and its size is rough", "VASP supplied the band edges' small steps from the k-mesh to the true extrema, and the spin–orbit shift"], "caution": "Some of these results are doubtful; see the notes after them.", "electron_barrier_eV": -0.49, "hole_barrier_eV": 0.74, "hse06_band_gap_eV": 0.25, "interface_energy_J_per_m2": 0.98, "interface_energy_with_no_reservoir_J_per_m2": 1.52, "values_are": "means over the cells", "cells_without_a_result": 0, "barrier_standard_error_eV": 0.2, "barrier_standard_error_is": "from these cells' scatter", "chemical_potentials_against_the_elements_eV": {"In": -0.39, "As": -0.39, "Pt": -1.45, "Al": -0.73}, "cells": [{"contact_face": "(100)", "contact_strains_percent": [3.5, 3.5], "area_angstrom2": 37.3, "formula": "Al20As16In14Pt8", "electron_barrier_eV": -0.84, "hole_barrier_eV": 1.09, "interface_energy_J_per_m2": 0.89, "k_mesh": [4, 4, 1], "largest_force_eV_per_angstrom": 0.029, "relaxation_settled": true, "thickest_mixed_layer_angstrom": 0.0, "contact_atoms": 28, "contact_atoms_over_3.6_angstrom_from_the_semiconductors": 20, "structure_from_the_learned_potential": {"lattice_angstrom": [[4.319, 4.319, 0.0], [-4.319, 4.319, 0.0], [-0.013, 0.024, 36.162]], "species": ["Al", "Al", "Al", "Al", "Pt", "Pt", "Al", "Al", "Al", "Al", "As", "As", "In", "In", "As", "As", "In", "In", "As", "As", "In", "In", "As", "As", "In", "In", "As", "As", "In", "In", "As", "As", "In", "In", "As", "As", "In", "In", "As", "As", "Al", "Al", "Al", "Al", "Pt", "Pt", "Al", "Al", "Al", "Al", "Pt", "Pt", "Al", "Al", "Al", "Al", "Pt", "Pt"], "cartesian_positions_angstrom": [[0.014, 4.306, -14.504], [0.014, 8.625, -14.504], [-2.146, 6.465, -14.457], [2.172, 6.464, -14.457], [0.012, 2.146, -12.948], [0.012, 6.466, -12.948], [0.012, 8.626, -11.751], [0.012, 4.308, -11.751], [-2.148, 6.461, -11.63], [2.171, 6.461, -11.63], [2.164, 4.3, -10.098], [-2.155, 4.3, -10.098], [0.003, 4.315, -8.4], [4.322, 4.315, -8.4], [0.001, 2.155, -6.913], [0.001, 6.474, -6.912], [-2.16, 2.16, -5.344], [2.16, 2.16, -5.344], [-2.16, 4.319, -3.818], [2.16, 4.319, -3.818], [4.319, 4.319, -2.29], [0.0, 4.319, -2.29], [0.0, 2.16, -0.764], [0.0, 6.478, -0.764], [-2.16, 2.16, 0.764], [2.16, 2.16, 0.764], [-2.16, 4.319, 2.29], [2.16, 4.319, 2.29], [4.319, 4.319, 3.818], [0.0, 4.319, 3.818], [0.0, 2.16, 5.344], [0.0, 6.478, 5.344], [2.159, 6.484, 6.84], [-2.16, 6.484, 6.84], [-2.159, 4.324, 8.412], [2.16, 4.324, 8.412], [0.001, 0.007, 9.894], [0.001, 4.326, 9.894], [-0.007, 2.167, 11.598], [-0.007, 6.486, 11.598], [-2.162, 2.168, 13.13], [2.157, 2.168, 13.13], [-0.001, 0.01, 13.249], [-0.001, 4.329, 13.249], [-2.161, 4.326, 14.447], [2.158, 4.326, 14.447], [2.16, 2.166, 15.955], [-2.159, 2.166, 15.955], [-0.004, 4.327, 16.003], [-0.004, 0.008, 16.003], [0.0, 6.486, 17.414], [0.0, 2.168, 17.414], [0.002, 0.008, 18.83], [0.002, 4.328, 18.83], [-2.159, 2.17, 18.83], [2.16, 2.17, 18.83], [-2.158, 4.33, 20.25], [2.161, 4.33, 20.25]]}, "structure_relaxed_in_r2scan": {"lattice_angstrom": [[4.319, 4.319, 0.0], [-4.319, 4.319, 0.0], [-0.008, 0.022, 36.047]], "species": ["Al", "Al", "Al", "Al", "Pt", "Pt", "Al", "Al", "Al", "Al", "As", "As", "In", "In", "As", "As", "In", "In", "As", "As", "In", "In", "As", "As", "In", "In", "As", "As", "In", "In", "As", "As", "In", "In", "As", "As", "In", "In", "As", "As", "Al", "Al", "Al", "Al", "Pt", "Pt", "Al", "Al", "Al", "Al", "Pt", "Pt", "Al", "Al", "Al", "Al", "Pt", "Pt"], "cartesian_positions_angstrom": [[0.01, 4.31, -14.5], [0.01, 8.629, -14.5], [-2.149, 6.469, -14.43], [2.17, 6.469, -14.43], [0.01, 2.152, -12.897], [0.01, 6.471, -12.897], [0.011, 8.63, -11.76], [0.011, 4.312, -11.76], [-2.149, 6.468, -11.613], [2.17, 6.468, -11.613], [2.165, 4.307, -10.072], [-2.154, 4.307, -10.072], [0.005, 4.315, -8.418], [4.324, 4.315, -8.418], [0.001, 2.157, -6.883], [0.001, 6.476, -6.883], [-2.16, 2.16, -5.344], [2.16, 2.16, -5.344], [-2.16, 4.319, -3.818], [2.16, 4.319, -3.818], [4.319, 4.319, -2.29], [0.0, 4.319, -2.29], [0.0, 2.16, -0.764], [0.0, 6.478, -0.764], [-2.16, 2.16, 0.764], [2.16, 2.16, 0.764], [-2.16, 4.319, 2.29], [2.16, 4.319, 2.29], [4.319, 4.319, 3.818], [0.0, 4.319, 3.818], [0.0, 2.16, 5.344], [0.0, 6.478, 5.344], [2.159, 6.481, 6.873], [-2.16, 6.481, 6.873], [-2.16, 4.322, 8.408], [2.159, 4.322, 8.408], [-0.001, 0.006, 9.943], [-0.001, 4.324, 9.943], [-0.007, 2.165, 11.597], [-0.007, 6.484, 11.596], [-2.164, 2.166, 13.139], [2.155, 2.166, 13.139], [-0.002, 0.007, 13.287], [-0.002, 4.326, 13.287], [-2.161, 4.326, 14.423], [2.158, 4.326, 14.423], [2.158, 2.166, 15.958], [-2.161, 2.166, 15.958], [-0.002, 4.326, 16.03], [-0.002, 0.007, 16.03], [-0.001, 6.486, 17.375], [-0.001, 2.167, 17.375], [0.001, 0.008, 18.79], [0.001, 4.327, 18.79], [-2.16, 2.171, 18.791], [2.159, 2.171, 18.791], [-2.158, 4.331, 20.205], [2.161, 4.331, 20.205]]}}, {"contact_face": "(100)", "contact_strains_percent": [3.5, 3.5], "area_angstrom2": 93.3, "formula": "Al50As45In40Pt21", "electron_barrier_eV": -0.15, "hole_barrier_eV": 0.4, "interface_energy_J_per_m2": 0.91, "rough_electron_barriers_at_the_semiconductors_upper_and_lower_faces_from_the_field_in_its_middle_eV": [-0.37, 0.08], "k_mesh": [4, 4, 1], "largest_force_eV_per_angstrom": 0.042, "relaxation_settled": true, "thickest_mixed_layer_angstrom": 0.2, "contact_atoms": 71, "contact_atoms_over_3.6_angstrom_from_the_semiconductors": 50, "structure_from_the_learned_potential": {"lattice_angstrom": [[4.319, 8.638, 0.0], [-8.638, 4.319, 0.0], [3.778, 0.738, 39.687]], "species": ["Al", "Al", "Al", "Al", "Al", "Al", "Al", "Al", "Al", "Al", "Pt", "Pt", "Pt", "Pt", "Pt", "Al", "Al", "Al", "Al", "Al", "Al", "Al", "Al", "Al", "Al", "As", "As", "As", "As", "As", "In", "In", "In", "In", "In", "As", "As", "As", "As", "As", "In", "In", "In", "In", "In", "As", "As", "As", "As", "As", "In", "In", "In", "In", "In", "As", "As", "As", "As", "As", "In", "In", "In", "In", "In", "As", "As", "As", "As", "As", "In", "In", "In", "In", "In", "As", "As", "As", "As", "As", "In", "In", "In", "In", "In", "As", "As", "As", "As", "As", "In", "In", "In", "In", "In", "As", "As", "As", "As", "As", "In", "In", "In", "In", "In", "As", "As", "As", "Pt", "As", "As", "Al", "Al", "Al", "Al", "Al", "Al", "Al", "Al", "Al", "Al", "Pt", "Pt", "Pt", "Pt", "Pt", "Al", "Al", "Al", "Al", "Al", "Al", "Al", "Al", "Al", "Al", "Pt", "Pt", "Pt", "Pt", "Pt", "Al", "Al", "Al", "Al", "Al", "Al", "Al", "Al", "Al", "Al", "Pt", "Pt", "Pt", "Pt", "Pt"], "cartesian_positions_angstrom": [[0.008, 10.79, -17.8], [-1.289, 1.717, -17.793], [-3.017, 11.219, -17.791], [2.606, 7.331, -17.787], [-6.907, 5.611, -17.792], [-6.47, 8.626, -17.782], [-0.464, 7.734, -17.758], [-3.839, 5.201, -17.758], [-0.873, 4.764, -17.751], [-3.432, 8.175, -17.75], [1.275, 9.037, -16.351], [-5.583, 3.903, -16.35], [-4.75, 9.904, -16.328], [0.443, 3.034, -16.329], [-2.153, 6.468, -16.201], [-1.283, 1.675, -15.032], [-3.028, 11.263, -15.031], [0.002, 10.787, -15.018], [2.604, 7.332, -14.999], [-6.922, 5.603, -14.998], [-6.474, 8.627, -14.956], [-3.442, 8.244, -14.913], [-0.875, 4.688, -14.913], [-0.387, 7.761, -14.9], [-3.925, 5.178, -14.899], [-4.32, 12.945, -13.579], [-2.58, 3.324, -13.535], [-1.737, 9.608, -13.537], [-5.25, 6.87, -13.428], [0.93, 6.061, -13.428], [-2.164, 6.467, -11.79], [2.746, 6.416, -11.311], [-7.061, 6.524, -11.304], [-2.947, 10.612, -11.253], [-1.369, 2.322, -11.257], [-6.492, 4.244, -10.046], [2.174, 8.694, -10.049], [-2.095, 4.45, -9.891], [-2.217, 8.485, -9.888], [-6.477, 8.632, -9.793], [-4.318, 4.267, -8.481], [-0.0, 8.683, -8.479], [-8.639, 4.313, -8.428], [-0.017, 4.405, -8.295], [-4.301, 8.54, -8.296], [0.001, 10.795, -6.89], [-4.329, 6.37, -6.844], [-4.32, 10.787, -6.878], [0.002, 2.159, -6.879], [0.012, 6.577, -6.846], [2.16, 6.478, -5.344], [-2.16, 2.16, -5.344], [-2.16, 6.478, -5.344], [-2.16, 10.797, -5.344], [-6.478, 6.478, -5.344], [2.16, 8.638, -3.818], [-2.16, 4.319, -3.818], [-2.16, 8.638, -3.818], [-6.478, 4.319, -3.818], [2.16, 4.319, -3.818], [-4.319, 8.638, -2.29], [0.0, 0.0, -2.29], [0.0, 4.319, -2.29], [0.0, 8.638, -2.29], [-4.319, 4.319, -2.29], [-4.319, 10.797, -0.764], [0.0, 2.16, -0.764], [0.0, 6.478, -0.764], [-4.319, 2.16, -0.764], [-4.319, 6.478, -0.764], [-2.16, 6.478, 0.764], [-2.16, 10.797, 0.764], [-6.478, 6.478, 0.764], [2.16, 6.478, 0.764], [-2.16, 2.16, 0.764], [-2.16, 8.638, 2.29], [-6.478, 4.319, 2.29], [2.16, 4.319, 2.29], [2.16, 8.638, 2.29], [-2.16, 4.319, 2.29], [0.0, 4.319, 3.818], [0.0, 8.638, 3.818], [-4.319, 4.319, 3.818], [-4.319, 8.638, 3.818], [4.319, 8.638, 3.818], [0.0, 6.478, 5.344], [-4.319, 2.16, 5.344], [-4.319, 6.478, 5.344], [-4.319, 10.797, 5.344], [0.0, 2.16, 5.344], [-6.51, 6.437, 6.845], [2.154, 6.499, 6.859], [-2.135, 2.276, 6.898], [-2.161, 6.417, 6.85], [-2.141, 10.748, 6.839], [1.971, 4.296, 8.347], [-6.469, 4.247, 8.37], [-2.063, 8.584, 8.383], [2.129, 8.708, 8.424], [-2.1, 4.397, 8.549], [-4.389, 8.462, 9.57], [-4.321, 12.645, 9.845], [-4.384, 4.364, 10.0], [0.113, 5.265, 10.077], [0.015, 8.475, 10.061], [-4.456, 10.341, 11.349], [-4.519, 6.614, 11.445], [-0.782, 10.83, 11.788], [1.513, 7.112, 11.908], [-8.012, 5.384, 12.038], [-1.665, 4.334, 12.042], [-2.672, 9.593, 13.255], [0.411, 8.878, 13.289], [-6.15, 6.701, 13.316], [-2.986, 6.172, 13.313], [-0.084, 5.902, 13.372], [3.218, 8.433, 13.398], [-6.603, 3.796, 13.435], [-3.514, 3.243, 13.445], [2.816, 5.638, 13.454], [-0.49, 2.781, 13.513], [-1.458, 7.715, 14.572], [1.284, 4.135, 14.712], [-4.813, 5.017, 14.742], [-3.97, 11.111, 14.832], [-2.274, 1.553, 14.833], [-0.107, 5.921, 16.15], [-3.092, 6.369, 16.15], [0.263, 8.895, 16.171], [-2.673, 9.35, 16.183], [-6.11, 6.735, 16.193], [-6.54, 3.764, 16.235], [3.359, 8.5, 16.24], [-0.493, 2.901, 16.236], [-5.714, 9.791, 16.236], [-3.534, 3.318, 16.237], [-4.406, 8.067, 17.63], [1.604, 7.203, 17.631], [-0.955, 10.654, 17.647], [-7.863, 5.475, 17.656], [-1.809, 4.636, 17.62], [-5.714, 9.8, 19.061], [0.335, 8.932, 19.059], [-6.578, 3.74, 19.068], [-0.536, 2.893, 19.058], [-3.113, 6.344, 19.04], [-6.138, 6.788, 19.055], [-0.101, 5.912, 19.051], [-2.691, 9.364, 19.057], [3.348, 8.493, 19.068], [-3.536, 3.328, 19.059], [-3.995, 11.087, 20.483], [-2.262, 1.581, 20.481], [-4.848, 5.05, 20.466], [1.198, 4.195, 20.476], [-1.386, 7.638, 20.481]]}, "structure_relaxed_in_r2scan": {"lattice_angstrom": [[4.319, 8.638, 0.0], [-8.638, 4.319, 0.0], [3.792, 0.753, 39.659]], "species": ["Al", "Al", "Al", "Al", "Al", "Al", "Al", "Al", "Al", "Al", "Pt", "Pt", "Pt", "Pt", "Pt", "Al", "Al", "Al", "Al", "Al", "Al", "Al", "Al", "Al", "Al", "As", "As", "As", "As", "As", "In", "In", "In", "In", "In", "As", "As", "As", "As", "As", "In", "In", "In", "In", "In", "As", "As", "As", "As", "As", "In", "In", "In", "In", "In", "As", "As", "As", "As", "As", "In", "In", "In", "In", "In", "As", "As", "As", "As", "As", "In", "In", "In", "In", "In", "As", "As", "As", "As", "As", "In", "In", "In", "In", "In", "As", "As", "As", "As", "As", "In", "In", "In", "In", "In", "As", "As", "As", "As", "As", "In", "In", "In", "In", "In", "As", "As", "As", "Pt", "As", "As", "Al", "Al", "Al", "Al", "Al", "Al", "Al", "Al", "Al", "Al", "Pt", "Pt", "Pt", "Pt", "Pt", "Al", "Al", "Al", "Al", "Al", "Al", "Al", "Al", "Al", "Al", "Pt", "Pt", "Pt", "Pt", "Pt", "Al", "Al", "Al", "Al", "Al", "Al", "Al", "Al", "Al", "Al", "Pt", "Pt", "Pt", "Pt", "Pt"], "cartesian_positions_angstrom": [[-0.002, 10.783, -17.798], [-1.296, 1.722, -17.807], [-3.015, 11.222, -17.801], [2.61, 7.326, -17.796], [-6.919, 5.602, -17.798], [-6.463, 8.62, -17.787], [-0.462, 7.721, -17.775], [-3.849, 5.197, -17.772], [-0.885, 4.764, -17.763], [-3.428, 8.162, -17.76], [1.279, 9.036, -16.372], [-5.59, 3.898, -16.362], [-4.743, 9.899, -16.343], [0.441, 3.031, -16.345], [-2.152, 6.462, -16.249], [-1.28, 1.672, -15.068], [-3.036, 11.264, -15.065], [0.009, 10.788, -15.048], [2.61, 7.33, -15.039], [-6.92, 5.599, -15.033], [-6.47, 8.628, -14.99], [-3.429, 8.231, -14.967], [-0.872, 4.698, -14.966], [-0.392, 7.751, -14.968], [-3.916, 5.189, -14.959], [-4.322, 12.95, -13.594], [-2.556, 3.335, -13.566], [-1.745, 9.606, -13.568], [-5.244, 6.872, -13.456], [0.923, 6.068, -13.462], [-2.184, 6.469, -11.7], [2.775, 6.403, -11.304], [-7.087, 6.542, -11.299], [-2.968, 10.605, -11.255], [-1.342, 2.336, -11.256], [-6.48, 4.248, -10.056], [2.164, 8.695, -10.058], [-2.116, 4.443, -9.863], [-2.2, 8.498, -9.863], [-6.476, 8.634, -9.78], [-4.342, 4.267, -8.466], [0.027, 8.681, -8.468], [-8.637, 4.315, -8.446], [-0.01, 4.41, -8.288], [-4.306, 8.541, -8.287], [0.0, 10.793, -6.881], [-4.329, 6.374, -6.835], [-4.317, 10.797, -6.874], [-0.001, 2.154, -6.875], [0.01, 6.577, -6.835], [2.16, 6.478, -5.344], [-2.16, 2.16, -5.344], [-2.16, 6.478, -5.344], [-2.16, 10.797, -5.344], [-6.478, 6.478, -5.344], [2.16, 8.638, -3.818], [-2.16, 4.319, -3.818], [-2.16, 8.638, -3.818], [-6.478, 4.319, -3.818], [2.16, 4.319, -3.818], [-4.319, 8.638, -2.29], [0.0, 0.0, -2.29], [0.0, 4.319, -2.29], [0.0, 8.638, -2.29], [-4.319, 4.319, -2.29], [-4.319, 10.797, -0.764], [0.0, 2.16, -0.764], [0.0, 6.478, -0.764], [-4.319, 2.16, -0.764], [-4.319, 6.478, -0.764], [-2.16, 6.478, 0.764], [-2.16, 10.797, 0.764], [-6.478, 6.478, 0.764], [2.16, 6.478, 0.764], [-2.16, 2.16, 0.764], [-2.16, 8.638, 2.29], [-6.478, 4.319, 2.29], [2.16, 4.319, 2.29], [2.16, 8.638, 2.29], [-2.16, 4.319, 2.29], [0.0, 4.319, 3.818], [0.0, 8.638, 3.818], [-4.319, 4.319, 3.818], [-4.319, 8.638, 3.818], [4.319, 8.638, 3.818], [0.0, 6.478, 5.344], [-4.319, 2.16, 5.344], [-4.319, 6.478, 5.344], [-4.319, 10.797, 5.344], [0.0, 2.16, 5.344], [-6.507, 6.425, 6.851], [2.156, 6.494, 6.875], [-2.132, 2.274, 6.904], [-2.165, 6.419, 6.862], [-2.143, 10.74, 6.853], [1.974, 4.282, 8.348], [-6.449, 4.245, 8.38], [-2.054, 8.583, 8.402], [2.161, 8.712, 8.412], [-2.085, 4.392, 8.548], [-4.388, 8.451, 9.585], [-4.297, 12.621, 9.861], [-4.356, 4.359, 10.019], [0.132, 5.275, 10.107], [0.064, 8.506, 10.088], [-4.474, 10.346, 11.333], [-4.537, 6.597, 11.439], [-0.773, 10.823, 11.822], [1.511, 7.097, 11.924], [-8.034, 5.348, 12.084], [-1.678, 4.325, 12.074], [-2.644, 9.591, 13.296], [0.397, 8.866, 13.313], [-6.166, 6.696, 13.33], [-2.999, 6.169, 13.325], [-0.103, 5.909, 13.386], [3.175, 8.423, 13.444], [-6.6, 3.787, 13.466], [-3.524, 3.246, 13.493], [2.823, 5.626, 13.463], [-0.496, 2.772, 13.537], [-1.47, 7.702, 14.583], [1.265, 4.151, 14.709], [-4.828, 5.02, 14.763], [-3.98, 11.104, 14.834], [-2.289, 1.549, 14.853], [-0.121, 5.92, 16.149], [-3.105, 6.375, 16.136], [0.245, 8.879, 16.154], [-2.666, 9.35, 16.165], [-6.124, 6.746, 16.174], [-6.547, 3.763, 16.23], [3.372, 8.495, 16.238], [-0.503, 2.903, 16.227], [-5.724, 9.801, 16.223], [-3.542, 3.333, 16.236], [-4.41, 8.086, 17.608], [1.603, 7.21, 17.618], [-0.954, 10.648, 17.635], [-7.863, 5.488, 17.648], [-1.822, 4.638, 17.622], [-5.712, 9.806, 19.047], [0.34, 8.934, 19.046], [-6.575, 3.753, 19.044], [-0.537, 2.905, 19.034], [-3.102, 6.361, 19.019], [-6.135, 6.801, 19.033], [-0.107, 5.926, 19.024], [-2.686, 9.358, 19.036], [3.353, 8.487, 19.05], [-3.549, 3.324, 19.05], [-3.969, 11.081, 20.453], [-2.251, 1.588, 20.45], [-4.844, 5.069, 20.43], [1.194, 4.207, 20.445], [-1.384, 7.647, 20.463]]}}, {"contact_face": "(110)", "contact_strains_percent": [3.5, -2.5], "area_angstrom2": 74.6, "formula": "Al42As32In28Pt21", "electron_barrier_eV": -0.47, "hole_barrier_eV": 0.72, "interface_energy_J_per_m2": 1.13, "k_mesh": [4, 2, 1], "largest_force_eV_per_angstrom": 0.058, "relaxation_settled": true, "thickest_mixed_layer_angstrom": 0.0, "contact_atoms": 63, "contact_atoms_over_3.6_angstrom_from_the_semiconductors": 45, "structure_from_the_learned_potential": {"lattice_angstrom": [[4.319, 4.319, 0.0], [-8.638, 8.638, 0.0], [3.574, -3.567, 37.499]], "species": ["Al", "Pt", "Al", "Al", "Al", "Al", "Pt", "Al", "Pt", "Al", "Al", "Al", "Pt", "Al", "Pt", "Al", "Pt", "Al", "As", "As", "As", "As", "In", "In", "In", "In", "As", "As", "As", "As", "In", "In", "In", "In", "As", "As", "As", "As", "In", "In", "In", "In", "As", "As", "As", "As", "In", "In", "In", "In", "As", "As", "As", "As", "In", "In", "In", "In", "As", "As", "As", "As", "In", "In", "In", "In", "As", "As", "As", "As", "In", "In", "In", "In", "As", "As", "As", "As", "Al", "Pt", "Al", "Al", "Pt", "Pt", "Al", "Al", "Al", "Pt", "Al", "Al", "Pt", "Al", "Al", "Al", "Pt", "Al", "Al", "Al", "Al", "Al", "Al", "Al", "Pt", "Pt", "Pt", "Al", "Al", "Al", "Al", "Al", "Al", "Pt", "Pt", "Pt", "Al", "Al", "Al", "Al", "Al", "Al", "Pt", "Pt", "Pt"], "cartesian_positions_angstrom": [[-1.76, 4.729, -13.881], [-7.141, 7.903, -13.843], [0.383, 6.813, -13.831], [-2.5, 9.696, -13.83], [1.183, 1.794, -13.847], [-4.588, 7.614, -13.806], [-4.276, 5.076, -13.778], [3.251, 3.967, -13.798], [-1.389, 2.176, -13.741], [-0.104, 3.44, -12.014], [-5.992, 9.059, -11.908], [-3.189, 6.184, -11.798], [-0.721, 5.837, -11.77], [-3.862, 11.19, -11.789], [2.284, 2.843, -11.776], [-0.96, 8.31, -11.778], [-3.512, 8.658, -11.648], [1.776, 6.258, -11.447], [-2.104, 4.212, -10.177], [2.194, 4.417, -9.868], [-2.018, 9.668, -9.817], [-6.696, 7.943, -9.794], [-4.266, 8.586, -8.63], [-0.026, 4.325, -8.438], [-4.164, 4.35, -8.376], [4.214, 4.263, -8.195], [0.002, 2.19, -6.856], [-0.013, 6.483, -6.907], [-4.259, 6.535, -6.911], [-4.361, 10.648, -6.877], [-6.478, 6.478, -5.344], [2.16, 2.16, -5.344], [-2.16, 2.16, -5.344], [-2.16, 6.478, -5.344], [-6.478, 8.638, -3.818], [2.16, 4.319, -3.818], [-2.16, 4.319, -3.818], [-2.16, 8.638, -3.818], [-4.319, 4.319, -2.29], [-4.319, 8.638, -2.29], [4.319, 4.319, -2.29], [0.0, 4.319, -2.29], [-4.319, 6.478, -0.764], [-4.319, 10.797, -0.764], [0.0, 2.16, -0.764], [0.0, 6.478, -0.764], [-2.16, 2.16, 0.764], [-2.16, 6.478, 0.764], [-6.478, 6.478, 0.764], [2.16, 2.16, 0.764], [-2.16, 4.319, 2.29], [-2.16, 8.638, 2.29], [-6.478, 8.638, 2.29], [2.16, 4.319, 2.29], [4.319, 4.319, 3.818], [0.0, 4.319, 3.818], [0.0, 8.638, 3.818], [-4.319, 8.638, 3.818], [0.0, 2.16, 5.344], [0.0, 6.478, 5.344], [-4.319, 6.478, 5.344], [-4.319, 10.797, 5.344], [-6.478, 6.476, 6.851], [2.148, 2.153, 6.827], [2.154, 6.478, 6.907], [-2.144, 6.512, 6.836], [-6.445, 8.642, 8.358], [2.012, 4.257, 8.4], [-2.151, 8.633, 8.424], [-2.093, 4.404, 8.42], [-4.367, 12.85, 9.702], [-4.278, 4.487, 9.878], [-4.317, 8.628, 9.943], [-0.054, 4.373, 10.146], [-0.695, 1.934, 11.303], [1.03, 6.631, 11.321], [-4.209, 10.838, 11.387], [-4.414, 6.545, 11.684], [-2.36, 10.406, 12.956], [0.025, 5.133, 13.151], [2.56, 4.775, 13.298], [-0.318, 7.678, 13.291], [-5.786, 10.921, 13.291], [-2.793, 7.912, 13.28], [-2.452, 5.441, 13.311], [0.429, 2.652, 13.411], [-5.19, 8.537, 13.527], [-6.45, 7.244, 15.254], [-4.663, 11.892, 15.308], [-1.015, 4.051, 15.313], [-3.553, 4.36, 15.293], [1.064, 6.138, 15.337], [-6.836, 9.819, 15.356], [-1.819, 9.018, 15.343], [-0.726, 1.499, 15.354], [-3.898, 6.877, 15.392], [-2.516, 5.421, 17.411], [-5.413, 8.3, 17.387], [0.37, 2.558, 17.428], [2.555, 4.733, 17.428], [-0.308, 7.639, 17.404], [-3.179, 10.527, 17.395], [-2.854, 7.98, 17.431], [-5.719, 10.839, 17.438], [0.018, 5.092, 17.414], [-1.788, 9.04, 19.504], [-4.662, 11.915, 19.507], [1.081, 6.144, 19.505], [-1.031, 4.031, 19.504], [-3.917, 6.906, 19.496], [-6.793, 9.783, 19.513], [-6.446, 7.254, 19.506], [-0.696, 1.494, 19.51], [-3.568, 4.366, 19.504], [-5.403, 8.29, 21.621], [0.358, 2.547, 21.598], [-2.506, 5.432, 21.581], [-0.331, 7.614, 21.579], [-3.174, 10.52, 21.613], [2.578, 4.754, 21.607], [-5.72, 10.845, 21.583], [0.031, 5.077, 21.598], [-2.862, 7.979, 21.575]]}, "structure_relaxed_in_r2scan": {"lattice_angstrom": [[4.319, 4.319, 0.0], [-8.638, 8.638, 0.0], [3.573, -3.561, 37.377]], "species": ["Al", "Pt", "Al", "Al", "Al", "Al", "Pt", "Al", "Pt", "Al", "Al", "Al", "Pt", "Al", "Pt", "Al", "Pt", "Al", "As", "As", "As", "As", "In", "In", "In", "In", "As", "As", "As", "As", "In", "In", "In", "In", "As", "As", "As", "As", "In", "In", "In", "In", "As", "As", "As", "As", "In", "In", "In", "In", "As", "As", "As", "As", "In", "In", "In", "In", "As", "As", "As", "As", "In", "In", "In", "In", "As", "As", "As", "As", "In", "In", "In", "In", "As", "As", "As", "As", "Al", "Pt", "Al", "Al", "Pt", "Pt", "Al", "Al", "Al", "Pt", "Al", "Al", "Pt", "Al", "Al", "Al", "Pt", "Al", "Al", "Al", "Al", "Al", "Al", "Al", "Pt", "Pt", "Pt", "Al", "Al", "Al", "Al", "Al", "Al", "Pt", "Pt", "Pt", "Al", "Al", "Al", "Al", "Al", "Al", "Pt", "Pt", "Pt"], "cartesian_positions_angstrom": [[-1.775, 4.736, -13.876], [-7.151, 7.904, -13.838], [0.395, 6.826, -13.816], [-2.494, 9.701, -13.825], [1.152, 1.791, -13.847], [-4.6, 7.598, -13.79], [-4.28, 5.072, -13.765], [3.263, 3.978, -13.8], [-1.394, 2.189, -13.71], [-0.109, 3.447, -12.008], [-5.983, 9.078, -11.949], [-3.193, 6.166, -11.804], [-0.721, 5.847, -11.784], [-3.899, 11.164, -11.849], [2.262, 2.846, -11.782], [-0.994, 8.304, -11.802], [-3.526, 8.654, -11.658], [1.756, 6.297, -11.431], [-2.087, 4.215, -10.146], [2.178, 4.433, -9.867], [-2.017, 9.638, -9.802], [-6.669, 7.913, -9.838], [-4.275, 8.59, -8.624], [-0.019, 4.322, -8.422], [-4.169, 4.356, -8.382], [4.233, 4.268, -8.247], [0.006, 2.178, -6.849], [-0.013, 6.488, -6.889], [-4.268, 6.537, -6.891], [-4.358, 10.669, -6.869], [-6.478, 6.478, -5.344], [2.16, 2.16, -5.344], [-2.16, 2.16, -5.344], [-2.16, 6.478, -5.344], [-6.478, 8.638, -3.818], [2.16, 4.319, -3.818], [-2.16, 4.319, -3.818], [-2.16, 8.638, -3.818], [-4.319, 4.319, -2.29], [-4.319, 8.638, -2.29], [4.319, 4.319, -2.29], [0.0, 4.319, -2.29], [-4.319, 6.478, -0.764], [-4.319, 10.797, -0.764], [0.0, 2.16, -0.764], [0.0, 6.478, -0.764], [-2.16, 2.16, 0.764], [-2.16, 6.478, 0.764], [-6.478, 6.478, 0.764], [2.16, 2.16, 0.764], [-2.16, 4.319, 2.29], [-2.16, 8.638, 2.29], [-6.478, 8.638, 2.29], [2.16, 4.319, 2.29], [4.319, 4.319, 3.818], [0.0, 4.319, 3.818], [0.0, 8.638, 3.818], [-4.319, 8.638, 3.818], [0.0, 2.16, 5.344], [0.0, 6.478, 5.344], [-4.319, 6.478, 5.344], [-4.319, 10.797, 5.344], [-6.479, 6.471, 6.88], [2.153, 2.154, 6.846], [2.155, 6.482, 6.925], [-2.143, 6.508, 6.854], [-6.459, 8.649, 8.37], [2.031, 4.261, 8.406], [-2.146, 8.628, 8.429], [-2.094, 4.399, 8.423], [-4.365, 12.869, 9.777], [-4.272, 4.482, 9.916], [-4.322, 8.626, 9.954], [-0.045, 4.364, 10.165], [-0.724, 1.966, 11.373], [1.003, 6.628, 11.339], [-4.199, 10.82, 11.406], [-4.421, 6.561, 11.686], [-2.337, 10.393, 12.976], [0.022, 5.116, 13.2], [2.532, 4.741, 13.391], [-0.326, 7.646, 13.348], [-5.783, 10.902, 13.325], [-2.784, 7.915, 13.33], [-2.466, 5.444, 13.35], [0.447, 2.656, 13.486], [-5.186, 8.527, 13.552], [-6.442, 7.245, 15.258], [-4.654, 11.902, 15.348], [-1.03, 4.041, 15.336], [-3.56, 4.36, 15.316], [1.07, 6.144, 15.37], [-6.836, 9.795, 15.393], [-1.807, 9.033, 15.364], [-0.725, 1.49, 15.381], [-3.894, 6.866, 15.425], [-2.495, 5.433, 17.408], [-5.403, 8.3, 17.386], [0.4, 2.577, 17.418], [2.528, 4.695, 17.435], [-0.329, 7.63, 17.391], [-3.186, 10.511, 17.368], [-2.865, 7.978, 17.44], [-5.704, 10.824, 17.437], [0.021, 5.092, 17.404], [-1.758, 9.071, 19.466], [-4.635, 11.947, 19.468], [1.092, 6.159, 19.466], [-1.052, 4.016, 19.466], [-3.943, 6.877, 19.464], [-6.828, 9.763, 19.47], [-6.456, 7.25, 19.466], [-0.708, 1.503, 19.458], [-3.564, 4.359, 19.475], [-5.405, 8.305, 21.545], [0.366, 2.573, 21.524], [-2.488, 5.47, 21.512], [-0.375, 7.593, 21.495], [-3.196, 10.52, 21.564], [2.562, 4.74, 21.542], [-5.728, 10.842, 21.492], [0.026, 5.087, 21.524], [-2.882, 8.003, 21.494]]}}], "notes_on_the_results": {"notes": ["in cells 1, 2 and 3 the two interfaces together are rich in the semiconductor's anions, as the search could choose among a face's endings and add atoms; a real contact with fewer to draw on could have another barrier", "at electron barriers under 0.11 eV the Fermi level is inside r²SCAN's own conduction band, whose electrons may hold the barrier up", "the search could add or remove atoms at the chemical potentials given, as if from a reservoir, and the interface energy includes what that gained; had the two crystals been their only source, with pure elements left over, the same cells would give 1.52 J/m², or less if those elements reacted in turn"]}, "run_times": ["structure search with the learned potential PET-MAD, 3 runs (58 to 156 atoms): 341 to 919 s each on 16 vCPUs (AMD EPYC).", "r²SCAN relaxation in our DFT code, 3 runs (58 to 156 atoms): 74 to 251 s each on 16 vCPUs (AMD EPYC, Intel Xeon).", "r²SCAN single point in our DFT code (58 atoms): 63 s on 16 vCPUs (AMD EPYC).", "r²SCAN single point in our DFT code (156 atoms): 179 s on 60 vCPUs (AMD EPYC).", "r²SCAN single point in our DFT code (123 atoms): 123 s on 16 vCPUs (AMD EPYC)."]}